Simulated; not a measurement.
{"formula": "KNd(SO4)2·H2O", "space_group": "P2_1/c", "property": "point defect", "of": {"defect": "N on O's site", "site": ["O", "4e", 0.3027, 0.5412, 0.5278]}, "method": {"name": "HSE06 supercell at one k-point, with the atoms held where r²SCAN left them after a search in PBEsol, and corrected for its size", "program": "VASP 6.6.1, with our DFT code for the band gap and the permittivities, and pydefect 0.10.1 for the correction"}, "notes": ["Only the nearest neighbours are listed, so longer bonds may be left out.", "The remaining notes are on the crystal's structure and ground state.", "Nd is calculated as trivalent, with its 4f electrons held in the core, so their moment and levels are left out. Its PAW file is pslibrary's, regenerated with an added f projector that was set by agreement with VASP.", "The gap in r²SCAN is usually too narrow, but the 4f levels that are left out, above all Pr's and Tb's, can really lie inside a wide gap, and make the real one narrower still."], "caution": "Some of these results are doubtful; see the notes after them.", "values": {"host_band_gap_eV": 7.53, "stable_charges": [1, 0, -1], "transition_levels": [{"charges": "+1/0", "above_valence_band_eV": 2.41, "below_conduction_band_eV": 5.12}, {"charges": "0/-1", "above_valence_band_eV": 3.45, "below_conduction_band_eV": 4.08}]}, "structure": {"cell": {"a": 10.061, "b": 8.497, "c": 10.285, "beta": 118.18}, "sites": [["K", "4e", 0.2149, 0.1845, 0.1907], ["Nd", "4e", 0.2653, 0.6602, 0.0363], ["H", "4e", 0.2734, 0.5147, 0.4254], ["H", "4e", 0.4015, 0.4937, 0.5868], ["S", "4e", 0.0467, 0.6313, 0.1771], ["S", "4e", 0.4822, 0.687, 0.8923], ["O", "4e", 0.0483, 0.746, 0.0688], ["O", "4e", 0.0668, 0.7112, 0.3122], ["O", "4e", 0.0994, 0.049, 0.3868], ["O", "4e", 0.1743, 0.5211, 0.2113], ["O", "4e", 0.3027, 0.5412, 0.5278], ["O", "4e", 0.3329, 0.6082, 0.8333], ["O", "4e", 0.4036, 0.0831, 0.6128], ["O", "4e", 0.4671, 0.6742, 0.2983], ["O", "4e", 0.4755, 0.2634, 0.9555]], "relaxed_in": "r²SCAN", "starting_structure": "a calculated one from the Materials Project"}, "ground_state": {"method": "r²SCAN", "program": "our DFT code", "energy_above_hull_meV_per_atom": 2, "magnetic_order_without_4f_moments": "none"}, "notes_on_the_results": {"notes": ["Charges from +1 to −1 were calculated, in a supercell of 120 atoms whose images lie 10.5 Å apart. There, at one mean-value k-point, away from Γ, VASP relaxed twelve defect structures with PBEsol, and then, with r²SCAN, the best at each charge that the defect held. A relaxation stops, often at its first step in the second functional, once it is predicted to gain under 4 meV more in the first or 8 meV in the second, and that gain is counted. One that runs out of steps may have up to 50 meV left. The size correction (after Kumagai and Oba) uses a static permittivity of 6.6 to 8.0 by axis. Of three sites it is on the one that is lowest at a charge of −1, by 0.08 and 0.29 eV in PBEsol. Its other charges were started only there, and on another site its levels may differ. Of the nine sites that O has, only three were calculated.", "VASP then ran HSE06 on three of the defect's structures and on the perfect cell, with the atoms held. Those are the states that were stable in r²SCAN or might become so, and the hybrid hasn't tested any other charge. The valence-band top is the perfect cell's highest level, moved by r²SCAN's step from its k-point to the true top, and the gap of 7.5 eV is HSE06's by our DFT code. The 4f electrons of Nd are held in the core, so any band edge, level or trapping that they would bring is left out.", "As the Fermi level rises through the gap, the defect's charge goes from +1 to 0, then −1. (+1/0) lies 2.41 eV above the valence-band top and 5.12 eV below the conduction-band bottom. (0/−1) lies 3.45 eV above the valence-band top and 4.08 eV below the conduction-band bottom.", "Counting from the valence-band top, the study from r²SCAN's energies, in the same gap, has (+1/0) at 2.18 eV; (0/−1) at 3.52 eV.", "At a charge of −1, it has 2 H at 1.02 Å, where O had 2 H at 0.98 Å. At a charge of 0, with one unpaired electron and 87% of the atoms' spin on one N, it has 2 H at 1.03 Å, where O had 2 H at 0.98 Å, and lies 0.4 Å off the site. At a charge of +1, it has 2 H at 1.03 Å, where O had 2 H at 0.98 Å, and lies 1.3 Å off the site, and one H atom has moved 1.0 Å off its site.", "HSE06 often makes so wide a gap too narrow, by a few tenths of an eV or, in the widest, by over 2 eV, so levels may lie further from one edge or both than is given, and one just inside the true gap may be missed."], "on_the_method": {"known_error": "Only two deep acceptors' levels were checked, which were 0.06 and 0.13 eV deeper than measured."}}, "run_times": {"this_property": ["Our DFT code, r²SCAN single point (60 atoms, 16 k-points): 17 s on 16 vCPUs (Intel Xeon).", "Our DFT code, HSE06 single point (60 atoms, 8 k-points): 2.2 min on 32 vCPUs (AMD EPYC).", "Our DFT code, r²SCAN single point with band energies (60 atoms, 36 k-points, bands at 4 k-points): 14 s on 16 vCPUs (AMD EPYC).", "Our DFT code, r²SCAN DFPT Γ-point phonons, permittivity and Born charges with their ground state (60 atoms, 16 k-points): 63 min on 16 vCPUs (AMD EPYC).", "pydefect, finite-size charge corrections, 14 runs: 2 to 4 s each on 4 vCPUs, summing to 33 s.", "Its runs, timed or not, include those on the perfect crystal, and the semilocal search for the defect's structures."]}}